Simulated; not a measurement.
{"formula": "W2C", "space_group": "P-31m", "property": "dilute substitutional solute", "of": {"solute": "Mo"}, "method": {"name": "r²SCAN supercell, relaxed in a fixed cell and corrected for its strain", "program": "dft", "known_error": "In pure non-magnetic metals, plain r²SCAN missed 22 measured heats of solution by 0.13 eV on average and up to 0.5, 32 changes of volume by 0.6 Å³ and up to 3.8, with transition metals' the worst, and 18 bindings with a vacancy by 0.07 eV and up to 0.2, and all three heats at saturation were 0.3 to 0.7 eV too high; no compound was checked."}, "notes": ["One atom of Mo took the place of one of W or C in a supercell of 72 atoms that repeats every 9.5 Å, and the atoms were relaxed in the fixed cell. Each of three unlike sites was calculated.", "An element's sites are numbered in the order in which the structure lists them.", "The values leave out spin–orbit coupling."], "caution": "Some of these results are doubtful; see the notes after them.", "values": {"replaces": "W", "heat_of_solution_from_its_element_eV": -0.23, "chemical_potential_of_the_replaced_atom_for_that_heat_from_its_element_eV": 0.0, "heat_of_solution_at_saturation_eV": -0.21, "change_of_volume_Å3_per_solute_atom": 0.1}, "structure": {"cell": {"a": 5.226, "c": 4.744}, "sites": [["W", "6k", 0.3321, 0, 0.2476], ["C", "1a", 0, 0, 0], ["C", "2d", "1/3", "2/3", 0.5]], "relaxed_in": "r²SCAN", "starting_structure": "a calculated one from the Open Quantum Materials Database"}, "ground_state": {"method": "r²SCAN", "program": "dft", "energy_above_hull_meV_per_atom": 127, "magnetic_order": "none"}, "notes_on_the_results": {"notes": ["Its heat of solution on W is −0.23 eV, counted from bcc Mo (space group Im-3m), so dissolving it gives off heat. By these energies the host lies above a mixture of other phases, and so can't grow in equilibrium. The conditions that those would set stand in for its growth, with a chemical potential, counted from the element at 0 K, of 0.00 eV for W. The heat would be 5.27 eV on C1 and 5.71 eV on C2. At saturation the heat on W is −0.21 eV, with chemical potentials, counted from the elements at 0 K, of −0.02 eV for Mo and 0.00 eV for W, in equilibrium with elemental W and solid W₇Mo from Alexandria. That heat depends on how stable solid W₇Mo really is, for which only a predicted structure was used. With little or no cost even then, it may dissolve far beyond the dilute limit, or form a compound that isn't listed. The host lies 127 meV per atom above its competing phases of other formulas, and is taken as level with them for the chemical potentials, which is a convention: setting them by the host and some of those phases could move a heat by many times that much.", "With the Mo on W, relaxing moves the nearest atoms: 3 C by under 0.01 Å. The Mo stays on the site, and as nearest neighbours has 3 C at 2.09 to 2.12 Å. By the cell's stress and the host's bulk modulus, each atom of Mo would hardly change the crystal's volume, by 0.1 Å³. The Mo has next to no moment.", "On C1 the Mo would change the volume by +14.1 Å³, ends 1.16 Å off the site, and has 3 W at 2.32 Å. On C2 it would change the volume by +13.5 Å³, ends 1.43 Å off the site, and has 2 C at 2.24 to 2.32 Å and 5 W at 2.44 to 2.69 Å.", "No site between the atoms was calculated. Each cell was relaxed again after the Mo had been pushed 0.3 Å off its place, so that no symmetry could hold it. That lowered the cell's energy by 2.66 eV for the lone Mo on C1 and 2.30 eV for the lone Mo on C2, and the results above are for those forms. A lower form may still have been missed. Zero-point motion and the entropy of vibrations are left out.", "The remaining notes are on the crystal's structure and ground state.", "Another structure of this formula, one from the Materials Project in space group Pbcn, lies 16 meV per atom below the crystal."]}, "run_times": {"this_property": ["Choice of a supercell: 2 s on 16 vCPUs (AMD EPYC).", "r²SCAN single point, 5 runs: from 30 s (9 atoms, 1,536 k-points) to 6.9 min (72 atoms, 192 k-points) on 4 vCPUs, summing to 15 min.", "r²SCAN single point (9 atoms, 1,536 k-points): 3 s on one H100 GPU.", "r²SCAN single point, 7 runs: from 7 s (9 atoms, 1,536 k-points) to 8.5 min (72 atoms, 192 k-points) on 16 vCPUs, summing to 29 min.", "r²SCAN relaxation in a fixed cell, 7 runs (72 atoms, 3×3×3 k-mesh): from 59 s (5 steps) to 6.6 min (17 steps) on 16 vCPUs (AMD EPYC), summing to 21 min.", "r²SCAN relaxation in a fixed cell, 4 runs (72 atoms, 3×3×3 k-mesh): from 1.8 min (5 steps) to 3.2 min (7 steps) on 4 vCPUs, summing to 9.8 min.", "Together these used 15 vCPU-hours and 3 s of an H100.", "Its runs, timed or not, include those on the perfect crystal, but not any shared ones behind its elements' energies and its competing phases."]}}